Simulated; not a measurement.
{"formula": "CmH2Br", "space_group": "R-3m", "property": "one free layer's structure and bands, and the energy to peel it off the crystal", "method": {"name": "r²SCAN+rVV10, with HSE06 for the gap that is marked so", "program": "dft", "known_error": "Layers with moments or a Hubbard U are all but untested against measurement, and in our tests of r²SCAN+rVV10 on others its exfoliation energies lay within the wide scatter of measurements for three crystals and 35% under the one measurement for a fourth, the gaps of 11 monolayers were on average a fifth narrower than tunnelling spectra give on a substrate (which itself narrows them), and the ionisation energies of three dichalcogenides were within 0.15 eV of the usual values on a substrate, so that with the narrow gaps their affinities came out 0.4 to 0.6 eV too large, while wide-gap BN's ionisation energy was 1.5 eV too small. Those tests were all without HSE06."}, "notes": ["The gap is called direct or indirect in the zone of the layer's magnetic cell.", "X lies along the layer's a, and Y along its b.", "The f electrons may fill other orbitals in each run in HSE06 or with spin–orbit coupling, which isn't checked, so those gaps are less sure.", "The layer's other figures leave out spin–orbit coupling.", "The free layer keeps the order of spins that it has within the crystal, and no other was tried.", "The shortest contact between the crystal's layers is Br–Br.", "The layer was relaxed with about 14 Å of vacuum between its images, keeping its symmetry, and wasn't tested for distortions or unstable vibrations. Its cell is converged to about 0.3% by its stress, with any steps made between relaxations in fixed cells.", "The space group and the ground state are the bulk crystal's, as are the sizes of the errors in the later notes, though their warnings about the method hold for the layer too.", "The remaining notes are on the crystal's structure and ground state.", "Nearly all the compounds of Cm from which the hull is built are copies of like elements' compounds, so a missing competing phase is likelier than usual.", "The gap in r²SCAN+rVV10 is typically 20 to 30% too narrow, by our tests.", "r²SCAN+rVV10 can choose the wrong magnetic order, or give one to a crystal that really has none."], "caution": "Some of these results are doubtful; see the notes after them.", "values": {"exfoliation_energy_meV_per_Å2": 15.1, "exfoliation_energy_meV_per_atom": 24, "layer_band_gap_eV": 1.95, "layer_gap_is_direct": false, "layer_least_direct_gap_eV": 2.12, "layer_valence_top_at": "Γ", "layer_conduction_bottom_at": "a point 0.6 of the way from Γ to X", "layer_band_gap_hse06_eV": 2.66, "layer_band_gap_with_spin_orbit_eV": 1.87, "layer_ionisation_energy_eV": 5.78, "layer_electron_affinity_eV": 3.83, "layer_magnetic_order": "antiferromagnetic", "layer_thickness_between_outermost_nuclei_Å": 7.22, "layer_strain_when_freed_percent": 0.0, "layer_spacing_in_the_crystal_Å": 10.36, "shortest_contact_between_layers_Å": 3.85}, "structure": {"free_layer": {"layer_group_in_its_standard_setting": "p-3m1", "cell": {"a": 3.834, "b": 6.648, "gamma": 90.0}, "columns": ["element", "x", "y", "height_Å", "moment_within_its_sphere_μB"], "atoms": [["Cm", 0.4977, 0.8326, -1.638, -6.25], ["Cm", 0.9977, 0.3326, -1.638, 6.25], ["Cm", 0.4977, 0.1674, 1.638, 6.25], ["Cm", 0.9977, 0.6674, 1.638, -6.25], ["H", 0.4977, 0.4996, -1.423, 0.0], ["H", 0.9977, 0.9996, -1.423, 0.0], ["H", 0.4977, 0.1662, -0.634, 0.0], ["H", 0.9977, 0.6662, -0.634, 0.0], ["H", 0.4977, 0.8338, 0.634, 0.0], ["H", 0.9977, 0.3338, 0.634, 0.0], ["H", 0.4977, 0.5004, 1.423, 0.0], ["H", 0.9977, 0.0004, 1.423, 0.0], ["Br", 0.4977, 0.1658, -3.611, -0.01], ["Br", 0.9977, 0.6658, -3.611, 0.01], ["Br", 0.4977, 0.8342, 3.611, 0.01], ["Br", 0.9977, 0.3342, 3.611, -0.01]], "relaxed_in": "r²SCAN+rVV10"}, "bulk_crystal": {"cell": {"a": 3.836, "c": 31.094}, "sites": [["Cm", "6c", 0, 0, 0.114], ["H", "6c", 0, 0, 0.187], ["H", "6c", 0, 0, 0.4542], ["Br", "6c", 0, 0, 0.2827]], "relaxed_in": "r²SCAN+rVV10", "starting_structure": "a guess, made by putting other elements into another crystal's structure, with its cell estimated from like compounds, by learned potentials and a fit to DFT's volumes"}}, "ground_state": {"method": "r²SCAN+rVV10", "program": "dft", "energy_above_hull_meV_per_atom": 0, "magnetic_order": "antiferromagnetic"}, "notes_on_the_results": {"notes": ["Where the edges lie is less sure than the gap, since other valleys may come close.", "In HSE06, by the DFT code, at the same positions and without spin–orbit coupling, the layer's gap is 2.66 eV. The crystal's gap in HSE06 is 2.65 eV.", "In the DFT code's r²SCAN+rVV10, the layer's gap is 1.87 eV with spin–orbit coupling and 1.95 eV without. The run with the coupling was started with the spins along the layer's normal.", "The cell given is the layer's magnetic one, with 2 times the area of its chemical cell.", "The layer keeps about the crystal's gap, which suggests that its f electrons fill the same orbitals. If they don't, the exfoliation energy may be far off."]}, "run_times": {"this_property": ["r²SCAN+rVV10 single point, 7 runs (16 atoms, spin-polarised): from 18 s to 35 s (both of those: 72 k-points) on 16 vCPUs (Intel Xeon), summing to 3.0 min.", "r²SCAN+rVV10 relaxation in a fixed cell, 2 runs (16 atoms, spin-polarised): 37 s (72 k-points, 2 steps) and 56 s (24 k-points, cell with vacuum, 5 steps) on 16 vCPUs (Intel Xeon).", "r²SCAN+rVV10 single point with band energies, 5 runs (16 atoms, spin-polarised, cell with vacuum): from 22 s (15 k-points, bands at 14 k-points) to 64 s (24 k-points, bands at 54 k-points) on 16 vCPUs (Intel Xeon), summing to 3.2 min.", "HSE06 single point with band energies, 2 runs (16 atoms, spin-polarised): 4.0 min (36 k-points, bands at 2 k-points) and 7.5 min (18 k-points, bands at 4 k-points, cell with vacuum) on 16 vCPUs (Intel Xeon).", "r²SCAN+rVV10+SOC single point with band energies (16 atoms, 15 k-points, bands at 14 k-points, cell with vacuum): 3.1 min on 16 vCPUs (Intel Xeon).", "Together these used 6.0 vCPU-hours."]}}